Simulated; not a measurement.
{"formula": "CuAlI2Cl2", "space_group": "C2", "property": "relaxed structure and formation energy", "method": {"name": "r²SCAN+rVV10", "program": "dft"}, "notes": ["A learned potential took the relaxation's first steps, and DFT finished it. No distortion of lower symmetry was looked for, except any that an order of spins or orbitals brings, so the crystal may be unstable against one.", "The values with spin–orbit coupling rest on a further run, with no atom moved. All the others leave it out.", "The hull is built from a list of measured and predicted phases of these elements, in the same method. Most of those were relaxed by a learned potential and then loosely by DFT, which in a few left the potential's cell as it was.", "In our tests the cohesive energies of 22 transition metals missed by 0.4 eV per atom on average, and a compound carries its elements' errors in proportion.", "The formation energy is relative to fcc Cu, fcc Al, solid I₂ and Cl₂ molecules.", "Our list of phases has no other structure of this formula, so none was compared.", "r²SCAN binds monovalent Cu in halides too weakly against divalent Cu and the metal, by 0.3 to 0.5 eV for each Cu atom in our tests against measurement. So it makes the real CuCl, CuBr and CuI unstable, and halides with less Cu too stable.", "r²SCAN+rVV10 puts Cu's and Ag's filled d levels too high, so such a compound's gap is typically 1 to 2 eV too narrow, and can close."], "values": {"formation_energy_eV_per_atom": -0.991, "energy_above_hull_meV_per_atom": 69, "cohesive_energy_eV_per_atom": 3.23, "band_gap_eV": 3.11, "gap_is_direct": false, "least_direct_gap_eV": 3.15, "density_g_per_cm3": 3.75, "volume_Å3_per_atom": 30.62, "magnetic_order": "none", "formation_energy_with_spin_orbit_eV_per_atom": -0.982, "band_gap_with_spin_orbit_eV": 3.07, "least_direct_gap_with_spin_orbit_eV": 3.12, "dimensions_of_bonding": 3, "is_polar": true, "nearest_neighbours_Å": {"Al–Cl": 2.17, "Cu–Cl": 2.37, "Al–I": 2.54}, "neighbours": {"Cu": "2 Cl at 2.37 Å and 2 I at 2.56 Å [CuCl₂I₂ tetrahedron, angles 103 to 116°]", "Al": "2 Cl at 2.17 Å (113° apart) and 2 I at 2.54 Å [AlCl₂I₂ tetrahedron, angles 106 to 113°]", "I": "1 Al at 2.54 Å and 1 Cu at 2.56 Å (Al–I–Cu 108°)", "Cl": "1 Al at 2.17 Å and 1 Cu at 2.37 Å (Al–Cl–Cu 114°)"}, "shortest_distances_of_other_pairs_Å": {"Cu–Al": 3.79}, "lowest_mixture_of_other_formulas": [{"formula": "AlCl3", "space_group": "C2/m", "share_of_atoms": 0.444, "formation_energy_eV_per_atom": -1.856, "structure_is_from": "the Materials Project"}, {"formula": "CuAlI4", "space_group": "P-42c", "share_of_atoms": 0.333, "formation_energy_eV_per_atom": -0.578, "structure_is_by_analogy": true}, {"formula": "Cu4I5", "space_group": "I-4", "share_of_atoms": 0.2, "formation_energy_eV_per_atom": -0.215, "structure_is_from": "OQMD"}, {"formula": "Cu", "share_of_atoms": 0.022}], "energy_above_that_mixture_meV_per_atom": 69}, "structure": {"cell": {"a": 8.417, "b": 10.485, "c": 5.747, "beta": 133.58}, "sites": [["Cu", "2a", 0, 0, 0], ["Al", "2b", 0, 0.2363, 0.5], ["I", "4c", 0.2449, 0.3712, 1.0067], ["Cl", "4c", 0.2028, 0.123, 0.4744]], "relaxed_in": "r²SCAN+rVV10", "before_relaxation": {"source": "a calculated one from the Open Quantum Materials Database", "space_group": "C2", "cell": {"a": 8.589, "b": 10.562, "c": 5.958, "beta": 133.3}, "sites": [["Cu", "2a", 0, 0, 0], ["Al", "2b", 0, 0.2364, 0.5], ["I", "4c", 0.2397, 0.372, 0.9895], ["Cl", "4c", 0.1934, 0.1211, 0.4669]]}}, "notes_on_the_results": {"notes": ["Through its 2 I and 2 Cl, Cu shares corners with 4 Al. Through its 2 I and 2 Cl, Al shares corners with 4 Cu.", "No moments survive from a start with parallel spins.", "The band gap is indirect, from the zone-boundary point k = (1, 0, −0.5) to Γ. The least direct gap lies at Γ. Here k is in the reciprocal axes of the conventional cell."], "on_the_method": {"known_error": "On compounds with a large volume per atom in our tests, it missed measured formation enthalpies by 0.06 eV per atom and volumes by 1.7% on average. Its competing phases and elements may have used any of our builds. Put on one zero, their energies agreed within 0.13 meV per atom in nine of ten, but about one magnetic run in fifty ended in another state."}}, "run_times": {"relaxation_and_ground_state": ["The learned potential PET-MAD, first guess at the structure, which DFT may not use (6 atoms): 12 s on 4 vCPUs (AMD EPYC).", "r²SCAN+rVV10 single point, 3 runs (6 atoms): from 11 s (36 k-points) to 25 s (224 k-points) on 4 vCPUs (Intel Xeon), summing to 61 s.", "r²SCAN+rVV10 relaxation (6 atoms, 60 k-points, 7 steps): 33 s on 4 vCPUs (Intel Xeon).", "r²SCAN+rVV10 single point with band energies, 2 runs (6 atoms, 60 k-points): 17 s (bands at 15 k-points) and 25 s (bands at 105 k-points) on 4 vCPUs (Intel Xeon).", "r²SCAN+rVV10+SOC single point with band energies (6 atoms, 36 k-points, bands at 10 k-points): 7 s on 16 vCPUs (AMD EPYC).", "Together these used 12 vCPU-minutes."]}}